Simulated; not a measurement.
{"formula": "K2FeMo2O8·2H2O", "space_group": "P-1", "property": "band gap", "method": {"name": "HSE06, without phonons or spin–orbit coupling", "program": "dft", "known_error": "In our tests on 44 magnetic insulators of 3d metals, HSE06 missed the measured gap, mostly an edge of absorption, by 0.7 eV on average, and was usually too wide."}, "notes": ["The least direct gap is taken within one spin.", "Excitations within a partly filled d shell can absorb light far below this gap.", "Coordinates of k are in the reciprocal axes of the conventional cell.", "The remaining notes are on the crystal's structure and ground state.", "r²SCAN+U can choose the wrong magnetic order, or give one to a crystal that really has none."], "caution": "The crystal's structure or ground state is in some doubt; see the notes after the results.", "structure": {"cell": {"a": 5.921, "b": 6.44, "c": 7.634, "alpha": 111.48, "beta": 97.59, "gamma": 104.63}, "sites": [["K", "2i", 0.2861, 0.6798, 0.257], ["Fe", "1a", 0, 0, 0], ["Mo", "2i", 0.3561, 0.6955, 0.7625], ["O", "2i", 0.0379, -0.0088, 0.2856], ["O", "2i", 0.1326, 0.7187, 0.9009], ["O", "2i", 0.2755, 0.4054, 0.5854], ["O", "2i", 0.3605, 0.2404, 0.082], ["O", "2i", 0.3758, 0.8923, 0.6515], ["H", "2i", 0.1222, 0.024, 0.6911], ["H", "2i", 0.1391, 0.143, 0.3935]], "relaxed_in": "r²SCAN+U (U = 2.5 eV on Fe and 2.7 eV on Mo)", "starting_structure": "a calculated one from the Open Quantum Materials Database"}, "values": {"band_gap_eV": 3.03, "gap_type": "indirect, but nearly direct", "valence_top_at": "zone-boundary point k = (0.5, 0, −0.5)", "conduction_bottom_at": "zone-boundary point k = (0.5, −0.5, 0)", "least_direct_gap_eV": 3.04, "least_direct_gap_at": "zone-boundary point k = (0.5, −0.5, 0)", "sizes_of_the_largest_moments_within_atomic_spheres_μB": {"Fe": 3.48}}, "ground_state": {"method": "r²SCAN+U", "program": "dft", "energy_above_hull_meV_per_atom": 0, "band_gap_eV": 2.54, "magnetic_order": "ferromagnetic", "kind_of_order_is_decided_in_this_method": false}, "notes_on_the_results": {"notes": ["Both edges belong to the minority spin.", "The remaining notes are on the crystal's structure and ground state.", "The magnetic order is undecided, since the lowest states are too close to rank with confidence."]}, "run_times": {"this_property": ["HSE06 single point with band energies, 2 runs (19 atoms, 36 k-points, bands at 8 k-points, spin-polarised): 67 s to 2.5 min each on 16 vCPUs (Intel Xeon).", "PBEsol+U single point, 2 runs (19 atoms, 12 k-points, spin-polarised): 15 to 16 s each on 4 vCPUs (Intel Xeon).", "PBEsol+U search for the lowest filling of the orbitals (19 atoms, 12 k-points, spin-polarised, light settings): 38 s on 4 vCPUs (Intel Xeon).", "Together these used 62 vCPU-minutes."]}}